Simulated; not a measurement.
{"formula": "Ti5Ir6Zn", "space_group": "Immm", "property": "relaxed structure and formation energy", "method": {"name": "r²SCAN", "program": "our DFT code", "known_error": "On alloys and other crystals with few anions or none in our tests, it missed measured formation enthalpies by 0.05 eV per atom and volumes by 1.5% on average. Its competing phases and elements may have used any of our builds. Put on one zero, their energies agreed within 0.13 meV per atom in nine of ten, but about one magnetic run in fifty ended in another state."}, "notes": ["A learned potential took the relaxation's first steps, and DFT finished it. No distortion of lower symmetry was looked for, except any that an order of spins or orbitals brings, so the crystal may be unstable against one.", "The values with spin–orbit coupling rest on a further run, with no atom moved. All the others leave it out. In our tests on six compounds, our DFT code and VASP differed by 0.01 eV per atom on average in the coupling's effect on the formation energy.", "The hull is built from a list of measured and predicted phases of these elements, in the same method. Most of those were relaxed by a learned potential and then loosely by DFT, which in a few left the potential's cell as it was.", "In our tests the cohesive energies of 22 transition metals missed by 0.4 eV per atom on average, and a compound carries its elements' errors in proportion.", "The states at the Fermi level are averaged over about 0.1 eV.", "A label such as Ti1 counts that element's sites, in the structure's order.", "The formation energy is relative to ω-Ti (lower in r²SCAN than its usual form), fcc Ir and hcp Zn.", "Our list of phases has no other structure of this formula, so none was compared."], "structure": {"cell": {"a": 4.148, "b": 6.809, "c": 12.435}, "sites": [["Ti", "2a", 0, 0, 0], ["Ti", "4i", 0, 0, 0.3353], ["Ti", "4j", 0.5, 0, 0.1627], ["Ir", "4h", 0, 0.2462, 0.5], ["Ir", "8l", 0, 0.2536, 0.1681], ["Zn", "2d", 0.5, 0, 0.5]], "relaxed_in": "r²SCAN", "before_relaxation": {"source": "a calculated one from the Alexandria database", "space_group": "Immm", "cell": {"a": 4.189, "b": 6.836, "c": 12.492}, "sites": [["Ti", "2a", 0, 0, 0], ["Ti", "4i", 0, 0, 0.334], ["Ti", "4j", 0.5, 0, 0.1616], ["Ir", "4h", 0, 0.2452, 0.5], ["Ir", "8l", 0, 0.2543, 0.168], ["Zn", "2d", 0.5, 0, 0.5]]}}, "values": {"formation_energy_eV_per_atom": -0.88, "energy_above_hull_meV_per_atom": 24, "cohesive_energy_eV_per_atom": 6.52, "band_gap_eV": 0.0, "states_at_fermi_level_per_eV_per_atom": 0.72, "unenhanced_sommerfeld_coefficient_mJ_per_K2_per_mol_of_atoms": 1.69, "density_g_per_cm3": 13.79, "volume_Å3_per_atom": 14.63, "magnetic_order": "none", "formation_energy_with_spin_orbit_eV_per_atom": -0.87, "band_gap_with_spin_orbit_eV": 0.0, "states_at_fermi_level_with_spin_orbit_per_eV_per_atom": 0.74, "dimensions_of_bonding": 3, "is_polar": false, "nearest_neighbours_Å": {"Ti–Ir": 2.65, "Ir–Zn": 2.67}, "neighbours": {"Ti1": "8 Ir (4 at 2.70 and 4 at 2.71 Å) and 4 Ti at 2.90 Å [cuboctahedron]", "Ti2": "8 Ir (2 at 2.65, 4 at 2.67 and 2 at 2.70 Å), 2 Zn at 2.91 Å and 4 Ti (2 at 2.98 and 2 at 3.40 Å)", "Ti3": "8 Ir (2 at 2.66, 2 at 2.69 and 4 at 2.70 Å) and 6 Ti (2 at 2.90, 2 at 2.98 and 2 at 3.40 Å)", "Ir1": "6 Ti (2 at 2.65, 2 at 2.66 and 2 at 2.70 Å), 2 Zn at 2.67 Å and 4 Ir at 2.94 Å", "Ir2": "7 Ti at 2.67 to 2.71 Å, 1 Zn at 2.68 Å and 4 Ir (2 at 2.91 and 2 at 2.94 Å)", "Zn": "8 Ir (4 at 2.67 and 4 at 2.68 Å) and 4 Ti at 2.91 Å [cuboctahedron]"}, "lowest_mixture_of_other_formulas": [{"formula": "TiIr", "space_group": "Cmmm", "share_of_atoms": 0.667, "formation_energy_eV_per_atom": -0.957, "structure_is_from": "OQMD"}, {"formula": "TiIr2Zn", "space_group": "Fm-3m", "share_of_atoms": 0.333, "formation_energy_eV_per_atom": -0.801, "structure_is_from": "the Materials Project"}], "energy_above_that_mixture_meV_per_atom": 24}, "notes_on_the_results": {"notes": ["No lower state came from starting with parallel or opposed spins."]}, "run_times": {"relaxation_and_ground_state": ["The learned potential PET-MAD, first guess at the structure, which DFT may not use (12 atoms): 13 s on 4 vCPUs (AMD EPYC).", "Our DFT code, r²SCAN single point, 9 runs (12 atoms): from 11 s (192 k-points, light settings) to 31 s (480 k-points) on 4 vCPUs (AMD EPYC), summing to 3.5 min.", "Our DFT code, r²SCAN single point, 4 runs (24 atoms, spin-polarised, light settings): from 18 s (96 k-points) to 36 s (144 k-points) on 16 vCPUs (AMD EPYC), summing to 1.8 min.", "Our DFT code, r²SCAN relaxation, 2 runs (12 atoms): 16 s (243 k-points, 7 steps) and 16 s (480 k-points, 4 steps) on 16 vCPUs (AMD EPYC).", "Our DFT code, r²SCAN single point with band energies (12 atoms, 240 k-points, bands at 192 k-points): 18 s on 16 vCPUs (AMD EPYC).", "Our DFT code, r²SCAN single point with density of states (12 atoms, 135 k-points, 1,080-point k-mesh for the density of states): 11 s on 16 vCPUs (AMD EPYC).", "Our DFT code, r²SCAN+SOC single point with density of states (12 atoms, 135 k-points, 1,080-point k-mesh for the density of states): 33 s on 16 vCPUs (AMD EPYC).", "Together these used 69 vCPU-minutes."]}}